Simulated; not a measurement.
{"fragment": "CH3CH2CH2", "formula": "C3H7", "face": "Ni₂Al₃(10-11)", "about": "Part of a network of reactions for the thermal atomic layer deposition of Ni2Al3 on itself. The slab was cut from the crystal at rev-vdW-DF2's lattice (a = 4.023, c = 4.895 Å), and is 8.5 Å thick, with its lowest 56% of atoms held and Al outermost. In rev-vdW-DF2 it had the lowest surface energy of 27 endings of 9 low-index faces that aren't polar, each in its smallest cell, at chemical potentials midway between those of the film's equilibria with its two neighbouring solids. In rev-vdW-DF2's tests of this slab with Cl, CO and an adatom, a finer k-mesh than the energies' moved an energy of adsorption by up to 0.01 eV (0.9%), a wider cell (where the site was the same) by 0.01 eV (0.9%), and more held layers by 0.04 eV (2.9%), where the percentages are of those energies' mean size.", "method": "Plane-wave PAW DFT. rev-vdW-DF2 made the structures and vibrations, from starts that learned potentials proposed, and r²SCAN+rVV10, optB88-vdW and RPBE are single points on those structures. optB88-vdW is close kin to rev-vdW-DF2, so their agreement shows little, and RPBE has no dispersion, so it binds large fragments too weakly. A star marks what is adsorbed. Each fragment is alone in its cell on a clean face, where a film that grows is crowded and rough. Energies are electronic, with no zero-point energy unless they say so. The slab is Al60Ni30, with its lowest 50 atoms held, in a cell of 1.21 nm² by 27.5 Å, with a dipole correction. Its k-mesh is 2×2 shifted for structures and 3×3 for energies, which are extrapolated from a Gaussian smearing of 0.2 eV. Each energy had a search for lower electronic states. rev-vdW-DF2's also tested for a magnet, and the other methods have spin only where it found one. Free molecules and solids were relaxed in rev-vdW-DF2 too, in cells and meshes of their own, and each method has one cutoff for them and the slab. Atoms count as bonded within 1.22 times the sum of their covalent radii plus 0.1 Å, and hollows of different stacking aren't told apart. Wavenumbers are with the slab held still, so by the reduced mass the stretch of a bond to one of its atoms is too low, by up to about half where that atom is much the lighter.", "search": "The learned potential PET-MAD relaxed 112 starts, which were made by docking it at random sites. It then tried 64 changes to the lowest. Another learned potential relaxed 144 more starts. DFT relaxed 5 of the proposed structures.", "known_errors": ["Against 9 binding energies of H, O and small molecules on Ru, Rh and Ir, derived from measurements, the mean absolute error was 0.33 eV (29% of the mean size) in rev-vdW-DF2, 0.49 (43%) in r²SCAN+rVV10, 0.33 (29%) in optB88-vdW and 0.29 (25%) in RPBE. In rev-vdW-DF2, all of them were too strong. RPBE's error is mostly that of NH₃ and two alkanes, which it binds too weakly or not at all. In rev-vdW-DF2, 7 differences between them of over 0.2 eV (0.61 on average) were 25% off, and 100% had the right sign. So rev-vdW-DF2 missed our pass mark (0.2 eV and 25%, with differences under 50% off and 85% right in sign). Trends between faces are barely tested. No measured case had a halogen, a precursor or a large ligand, or was on Mo or a compound.", "A random 75 early fragments were searched again, about three times as hard and from another seed. In rev-vdW-DF2 that found a state over 0.1 eV lower (3% of a mean formation energy) in 6 of them, by at most 0.8 eV. The larger ones among them had had about 50 to 65 starts on PET-MAD, where later ones have 112."], "formation_energy_eV": {"reaction": "3 CH4(g) → CH3CH2CH2* + 2.5 H2(g)", "rev-vdW-DF2": 1.03, "r²SCAN+rVV10": 1.19, "optB88-vdW": 0.95, "RPBE": 1.81, "range": "0.86 eV, 69% of their mean size (0.24 eV without RPBE)", "signs": "agree"}, "in_rev-vdW-DF2": {"bonded": "C to 1 Al", "bonds_to_the_slab_Å": {"C1–Al(s)": [2.02]}, "own_bonds_Å": {"C1–C4": 1.52, "C4–C7": 1.53}, "bader_charge_e": -0.76, "bader_charges_e": {"C1": -0.62, "C4": 0.06, "C7": 0.03}, "work_function_eV": {"clean": 3.87, "with_it": 3.83}, "largest_move_of_a_slab_atom_Å": 0.36, "poses_and_their_eV_above_it_on_the_structures_mesh": [["C to 1 Al", 0.0], ["C to 1 Al", 0.07]], "structure_Å": "C1 0.00 0.00 2.26; H2 -1.07 -0.16 2.49; H3 0.29 0.92 2.79; C4 0.81 -1.18 2.80; H5 0.60 -2.10 2.19; H6 1.89 -0.99 2.66; C7 0.53 -1.53 4.26; H8 1.14 -2.38 4.60; H9 -0.53 -1.78 4.41; H10 0.76 -0.67 4.91; Al(s) 0.14 0.29 0.27"}, "run_times": ["a search for a fragment's poses with the learned potential PET-MAD (100 atoms): 697 s on 16 vCPUs (AMD EPYC).", "relaxations with a learned potential, and not DFT (100 atoms): 31 s on one shared H100.", "rev-vdW-DF2 relaxation of a slab, 6 runs (90 to 100 atoms): 31 to 323 s each on 16 vCPUs (AMD EPYC, Intel Xeon).", "rev-vdW-DF2 single point on a slab, with a search for lower electronic states, 3 runs (90 to 100 atoms): 22 to 732 s each on 16 vCPUs (AMD EPYC, Intel Xeon).", "r²SCAN+rVV10 single point on a slab, with a search for lower electronic states, 2 runs (90 to 100 atoms): 209 to 219 s each on 16 vCPUs (Intel Xeon).", "optB88-vdW single point on a slab, with a search for lower electronic states, 2 runs (90 to 100 atoms): 62 to 123 s each on 16 vCPUs (AMD EPYC, Intel Xeon).", "RPBE single point on a slab, with a search for lower electronic states, 2 runs (90 to 100 atoms): 48 to 205 s each on 16 vCPUs (AMD EPYC, Intel Xeon).", "rev-vdW-DF2 force constants of an adsorbate by finite differences in the DFT code, 2 runs (100 atoms): 488 to 712 s each on 16 vCPUs (AMD EPYC)."]}